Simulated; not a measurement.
{"formula": "BiNi2FeO6", "space_group": "R3", "property": "phonon spectrum", "method": {"name": "harmonic phonons by finite displacements in r²SCAN+U", "program": "The DFT code for the forces and phonopy 4.13 for the interpolation, with our own scripts for the force constants and sums", "known_error": "In our tests of r²SCAN on magnetic insulators, mostly with a U, the highest optical frequency at Γ, without any longitudinal shift, was typically 1% from the measured one and at worst 35% (17 crystals), and the entropy, which lacks the spins' part, up to 22% too low (4)."}, "notes": ["The force constants are from frozen waves at 4 distinct wavevectors, on a superlattice that is at least 10 Å across.", "The LO–TO splitting is from Born charges and ε∞ found by perturbation theory with PBEsol+U, on the crystal as relaxed in PBEsol+U, with a U of 3.5 eV on Fe and 6.2 eV on Ni, so the longitudinal modes and the highest frequency are less sure than the rest.", "The optical frequencies at Γ are without the shift of the longitudinal modes.", "The sums over the modes are given whether or not the crystal survives to each temperature, and leave out anharmonicity, thermal expansion and the spins' part.", "The forces are those of its calculated ferrimagnetic order at 0 K.", "An instability between the calculated wavevectors could be missed, as could a weak one to a uniform strain.", "The Debye temperature is that of a Debye spectrum with the same mean frequency, and can lie far from the usual one, which rests on the sound waves.", "The dispersion's lines are in the reciprocal axes of the conventional cell, and run from Γ up to the wave that doubles the primitive cell. A point with * is interpolated, which is least sure for the lowest branches, and can make a real mode imaginary. At ζ = 0 the longitudinal modes have their shift for that direction.", "Wavevectors q are in the reciprocal axes of the conventional cell.", "The vibrations are calculated without spin–orbit coupling, which can shift them with such heavy atoms.", "The remaining notes are on the crystal's structure and ground state.", "A non-collinear magnetic order, of which none was calculated, may be lower.", "In our tests on oxides, the gap in r²SCAN with a U missed measured ones by 0.5 eV on average, and was about as often too wide as too narrow.", "r²SCAN+U can choose the wrong magnetic order, or give one to a crystal that really has none."], "values": {"has_imaginary_modes": false, "highest_frequency_cm-1": 631, "optical_frequencies_at_gamma_cm-1": [155, 184, 184, 208, 226, 226, 262, 262, 289, 289, 290, 302, 326, 326, 389, 397, 397, 432, 432, 438, 497, 497, 509, 522, 581, 581, 610], "highest_longitudinal_frequency_at_gamma_cm-1": 612, "frequencies_at_zone_boundary_cm-1": {"q = (0, 1/2, 1)": [93, 101, 117, 153, 165, 182, 194, 203, 222, 232, 275, 286, 291, 312, 320, 334, 348, 368, 396, 424, 436, 451, 464, 476, 519, 530, 536, 582, 589, 631], "q = (0, 0, 3/2)": [94, 94, 129, 146, 146, 181, 212, 236, 236, 241, 257, 257, 308, 308, 326, 326, 361, 376, 407, 407, 419, 419, 491, 506, 514, 514, 568, 568, 585, 628], "q = (1/2, 0, 1/2)": [95, 105, 119, 144, 155, 180, 219, 233, 238, 246, 251, 261, 286, 288, 316, 328, 356, 387, 403, 408, 431, 446, 458, 469, 504, 531, 552, 588, 595, 627]}, "dispersion_cm-1": {"(ζ, 0, 0)": {"ζ = 0": [0, 0, 0, 155, 184, 189, 208, 226, 232, 262, 263, 289, 290, 290, 302, 326, 348, 389, 397, 405, 432, 438, 481, 497, 509, 522, 540, 581, 607, 610], "ζ = 3/4*": [87, 90, 119, 158, 164, 176, 199, 218, 230, 252, 260, 273, 299, 303, 320, 328, 352, 374, 404, 418, 426, 441, 468, 491, 505, 526, 552, 579, 592, 627], "ζ = 3/2": [93, 101, 117, 153, 165, 182, 194, 203, 222, 232, 275, 286, 291, 312, 320, 334, 348, 368, 396, 424, 436, 451, 464, 476, 519, 530, 536, 582, 589, 631]}, "(ζ, ζ, 0)": {"ζ = 0": [0, 0, 0, 155, 184, 189, 208, 226, 232, 262, 263, 289, 290, 290, 302, 326, 348, 389, 397, 405, 432, 438, 481, 497, 509, 522, 540, 581, 607, 610], "ζ = 1/3*": [96, 107, 115, 148, 162, 177, 192, 211, 241, 253, 264, 271, 287, 299, 315, 337, 347, 382, 405, 409, 435, 445, 462, 467, 519, 524, 547, 586, 592, 629], "ζ = 1/2": [93, 101, 117, 153, 165, 182, 194, 203, 222, 232, 275, 286, 291, 312, 320, 334, 348, 368, 396, 424, 436, 451, 464, 476, 519, 530, 536, 582, 589, 631]}, "(0, 0, ζ)": {"ζ = 0": [0, 0, 0, 157, 184, 184, 217, 226, 226, 262, 262, 289, 289, 296, 326, 326, 353, 389, 397, 397, 432, 432, 464, 497, 497, 517, 581, 581, 590, 612], "ζ = 3/4*": [60, 60, 99, 160, 164, 174, 211, 217, 240, 256, 267, 275, 292, 301, 328, 329, 355, 385, 399, 401, 426, 429, 476, 497, 511, 513, 573, 578, 587, 621], "ζ = 3/2": [94, 94, 129, 146, 146, 181, 212, 236, 236, 241, 257, 257, 308, 308, 326, 326, 361, 376, 407, 407, 419, 419, 491, 506, 514, 514, 568, 568, 585, 628]}}, "density_of_states": {"bin_width_cm-1": 40, "percent_of_modes": [0, 1, 8, 5, 7, 9, 9, 11, 7, 4, 10, 8, 5, 6, 7, 3]}, "mean_frequency_cm-1": 340, "mean_frequency_by_element_cm-1": {"Bi": 153, "Ni": 228, "Fe": 233, "O": 427}, "debye_temperature_of_the_mean_frequency_K": 653, "widest_gap_cm-1": 15, "branch_groups": [{"branches": 3, "range_cm-1": [0, 129], "kinetic_energy_percent": {"Bi": 67, "Ni": 15, "O": 11}}, {"branches": 14, "range_cm-1": [144, 361], "kinetic_energy_percent": {"O": 39, "Ni": 37, "Fe": 19}}, {"branches": 1, "range_cm-1": [368, 389], "kinetic_energy_percent": {"O": 93}}, {"branches": 12, "range_cm-1": [396, 631], "kinetic_energy_percent": {"O": 95}}], "zero_point_energy_meV_per_atom": 63.3, "vibrational_free_energy_meV_per_atom": {"50 K": 63, "100 K": 62, "200 K": 54, "298 K": 38, "600 K": -47, "1000 K": -215}, "vibrational_entropy_J_per_K_mol_atoms": {"50 K": 0.9, "100 K": 3.9, "200 K": 11.8, "298 K": 18.8, "600 K": 34.1, "1000 K": 46.3}, "isochoric_heat_capacity_J_per_K_mol_atoms": {"50 K": 2.2, "100 K": 7.3, "200 K": 15.5, "298 K": 19.6, "600 K": 23.4, "1000 K": 24.4}, "isochoric_specific_heat_at_298_K_J_per_g_K": 0.41, "mean_on_site_force_constant_N_per_m": {"Bi": 426, "Ni": 204, "Fe": 207, "O": 186}, "rms_displacement_along_one_axis_at_298_K_Å": {"Bi": 0.057, "Ni": 0.065, "Fe": 0.066, "O": 0.073}, "rms_displacement_along_one_axis_at_0_K_Å": {"Bi": 0.026, "Ni": 0.038, "Fe": 0.039, "O": 0.053}, "rms_displacement_by_axis_at_298_K_Å": {"Bi": {"c": 0.06, "perpendicular to c": 0.056}, "Ni": {"c": 0.069, "perpendicular to c": 0.064}, "Fe": {"c": 0.068, "perpendicular to c": 0.065}, "O": {"c": 0.077, "perpendicular to c": 0.071}}}, "structure": {"cell": {"a": 5.206, "c": 14.03}, "sites": [["Bi", "3a", 0, 0, 0], ["Ni", "3a", 0, 0, 0.2051], ["Ni", "3a", 0, 0, 0.7048], ["Fe", "3a", 0, 0, 0.4975], ["O", "9b", 0.0031, 0.693, 0.1052], ["O", "9b", 0.043, 0.367, 0.2698]], "relaxed_in": "r²SCAN+U (U = 2.4 eV on Ni and 2.5 eV on Fe)", "starting_structure": "a calculated one from the Alexandria database"}, "ground_state": {"method": "r²SCAN+U", "program": "dft", "energy_above_hull_meV_per_atom": 26, "magnetic_order": "ferrimagnetic"}, "notes_on_the_results": {"notes": ["The zone's boundary is listed only where a wave doubles the cell. The softest mode there has 70% of its kinetic energy on Bi, 13% on Ni and 10% on O. Bi moves furthest."]}, "run_times": {"this_property": ["r²SCAN+U single point, 93 runs (spin-polarised): from 18 s (10 atoms, 8×8×8 k-mesh) to 90 s (20 atoms, 256 k-points) on 16 vCPUs, summing to 96 min.", "PBEsol+U single point, 3 runs (10 atoms, spin-polarised): from 10 s (98 k-points) to 31 s (8×8×8 k-mesh) on 4 vCPUs (AMD EPYC), summing to 61 s.", "PBEsol+U relaxation (10 atoms, 196 k-points, spin-polarised, 5 steps): 12 s on 16 vCPUs (AMD EPYC).", "PBEsol+U single point with band energies (10 atoms, 7×7×7 k-mesh, bands at 174 k-points, spin-polarised): 19 s on 16 vCPUs (AMD EPYC).", "PBEsol+U single point with band energies, 2 runs (10 atoms, 7×7×7 k-mesh, spin-polarised): 20 s (bands at 7 k-points) and 21 s (bands at 10 k-points) on 4 vCPUs (AMD EPYC).", "PBEsol+U DFPT permittivity and Born charges with their ground state (10 atoms, 7×7×7 k-mesh, further k-points of its own for the field's response, spin-polarised): 57 s on 16 vCPUs (AMD EPYC).", "phonopy, phonon spectrum and thermal properties from given force constants (10 atoms): 5 s on 4 vCPUs (AMD EPYC).", "phonopy, phonon density of states from given force constants (10 atoms): 3 s on 4 vCPUs (AMD EPYC).", "phonopy, phonon dispersion from given force constants (10 atoms): 1 s on 4 vCPUs (AMD EPYC).", "Together these used 26 vCPU-hours."]}}